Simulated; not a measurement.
{"material": "amorphous Si₆₆B₃₄ oxynitride with 60% N", "nominal_atomic_percent": {"B": 14.12, "N": 35.08, "O": 23.39, "Si": 27.41}, "how_its_cells_were_made": "The learned potential PET-MAD-S 1.6 cooled 6 melts of about 100 atoms (starting temperature 3800 to 4400 K) at 110 to 120 K/ps, with its pressure corrected to DFT's, to 45% of their starting temperature, and then to 300 K in a few ps. VASP, in r²SCAN+rVV10 without spin, then relaxed each glass's atoms and volume at 0 K. Springs kept the hot anions from pairing. So fast a quench leaves more disorder than a real glass has, and the composition may really crystallise or unmix.", "cell": "Number 4 of 6. One cell's values scatter about the glass's.", "atoms_in_the_cell": {"B": 14, "N": 34, "O": 24, "Si": 27}, "structure": {"method": "A learned potential's quench, last relaxed in r²SCAN+rVV10 by our DFT code.", "cubic_cell_side_angstrom": 10.516, "positions_angstrom": {"B": [[7.22, 0.06, 8.52], [7.93, 4.39, 8.47], [8.75, 1.2, 0.39], [5.95, 4.45, 7.18], [6.63, 5.42, 1.45], [7.66, 6.85, 4.72], [6.68, 6.43, 6.92], [4.43, 9.51, 4.39], [5.75, 8.68, 8.15], [7.95, 3.44, 1.06], [8.99, 6.36, 2.47], [3.92, 0.06, 8.27], [5.47, 5.6, 4.64], [6.11, 9.92, 2.91]], "N": [[2.36, 5.69, 1.93], [8.61, 0.2, 9.48], [7.74, 6.34, 1.75], [4.98, 2.61, 10.48], [1.06, 6.57, 9.91], [7.4, 10.44, 6.86], [4.73, 10.32, 3.23], [9.22, 8.36, 0.51], [8.87, 7.01, 3.86], [9.15, 1.01, 4.72], [1.12, 7.37, 4.1], [6.84, 9.12, 8.99], [4.97, 1.32, 5.51], [10.06, 2.04, 10.16], [4.87, 9.77, 7.59], [6.78, 4.06, 1.53], [9.84, 8.93, 5.83], [1.64, 4.52, 4.22], [7.69, 2.04, 0.93], [5.48, 5.44, 6.15], [9.84, 1.14, 7.1], [10.37, 5.93, 2.08], [6.41, 6.52, 4.08], [5.35, 6.19, 1.55], [5.64, 7.4, 7.53], [3.11, 6.49, 5.75], [4.38, 5.0, 3.9], [1.05, 9.21, 0.48], [9.39, 4.52, 8.53], [1.03, 4.0, 0.04], [9.41, 0.48, 1.56], [5.36, 3.25, 7.62], [7.05, 5.19, 7.73], [9.65, 8.24, 8.62]], "O": [[3.14, 2.15, 3.56], [3.43, 6.19, 8.35], [0.96, 0.17, 8.86], [3.35, 10.06, 9.45], [0.83, 2.63, 2.37], [9.94, 9.36, 3.15], [3.3, 3.51, 6.03], [1.33, 7.65, 7.54], [3.16, 9.22, 4.89], [1.28, 4.92, 7.61], [6.34, 8.75, 2.28], [5.56, 9.19, 5.13], [9.02, 4.18, 0.66], [3.69, 7.44, 3.24], [1.05, 1.99, 4.97], [7.24, 0.1, 3.27], [9.88, 3.66, 6.01], [3.51, 1.31, 7.78], [9.96, 6.31, 6.52], [7.46, 3.3, 9.12], [7.64, 7.0, 6.07], [5.56, 2.21, 2.79], [6.32, 1.04, 8.79], [2.05, 1.25, 0.52]], "Si": [[4.23, 2.34, 6.72], [3.11, 4.83, 5.08], [10.26, 7.81, 7.1], [9.94, 3.78, 9.93], [5.77, 10.39, 6.25], [1.69, 2.83, 3.74], [0.13, 7.99, 10.04], [10.13, 9.48, 1.41], [1.0, 2.43, 0.75], [1.15, 5.85, 3.21], [5.98, 2.58, 1.26], [4.58, 1.44, 3.79], [5.94, 2.57, 9.13], [2.75, 7.69, 4.56], [3.96, 5.97, 2.48], [10.25, 4.83, 7.1], [8.93, 10.48, 6.14], [8.39, 8.94, 9.59], [1.81, 6.29, 8.35], [1.11, 5.54, 0.78], [1.95, 10.42, 10.13], [4.3, 6.54, 6.99], [10.04, 0.91, 8.77], [8.82, 0.37, 3.17], [6.42, 7.17, 2.47], [10.1, 8.11, 4.32], [10.14, 2.08, 5.7]]}}, "density": {"method": "The volume that VASP's r²SCAN+rVV10 gave after the learned potential's quench.", "known_error": "It was 4% from the measured density (root mean square) in 45 oxide glasses and dense films.", "g_per_cm3": 2.53}, "thermal_conductivity": {"method": "Calculated by the harmonic theory of Allen and Feldman, in r²SCAN+rVV10 without spin, by our plane-wave PAW DFT code. That relaxed the cell's atoms again at its volume, to 0.003 eV/Å, and found its force constants by perturbation theory, at 500 eV and Γ. They were interpolated to 4×4×4 wavevectors, with the long-ranged forces of the Born charges. A mode's diffusivity sums its couplings to the others by the heat flux, and we gave that sum's delta function a Gaussian's standard deviation of 2 meV, which is four spacings of the lower half of the modes. The modes have Bose–Einstein statistics, and the structure is frozen at every temperature. Anharmonicity, the long free paths of sound waves, any electrons' heat and a film's interfaces are left out.", "known_error": "It usually reads low, and it failed its check on films. For about 55 bulk oxide glasses at room temperature, it gave a median 0.8 of the measured value, and 0.65 to 1.1 for eight in ten. About a quarter of those were measured as diffusivities, which we multiplied by our own heat capacities. For 19 oxide and nitride films the median was 0.8 too, but that range was 0.5 to 1.6, and it predicted the changes between one laboratory's films no better than assuming none. In–Zn and In–Ga–Zn oxides read 0.45 to 0.75, and no oxide of Hf or Zr could be checked. Other temperatures are nearly unchecked, and the cold values can be much lower still, as Si₃N₄'s was at 100 K.", "at_300_k_w_per_m_k": 1.01, "along_x_y_and_z_at_300_k_w_per_m_k": [1.0, 1.02, 1.02], "by_temperature_w_per_m_k": {"100 K": 0.385, "150 K": 0.603, "200 K": 0.775, "250 K": 0.909, "300 K": 1.01, "400 K": 1.16, "500 K": 1.26, "600 K": 1.32}}, "dielectric_response": {"method": "Perturbation theory in r²SCAN+rVV10 by our DFT code, on a shifted 2×2×2 mesh, with the ions' part from the harmonic modes at Γ. One soft mode can dominate that part in a cell.", "known_error": "These weren't themselves checked against measurements. In 356 oxide cells both constants were a median 2% above those of a method in VASP, whose static constant erred by about 25% against measured oxides. That one was 1.6 to 1.8 times too high for five of nine films with much La or Zr, and only 0.4 to 0.6 of the four highest measured constants, those of Nb₂O₅, SrTa₂O₆, LaLuO₃ and a bismuth borate.", "electronic_dielectric_constant": 3.11, "static_dielectric_constant": 5.75, "mean_born_charges_e": {"B": 2.13, "N": -2.12, "O": -1.82, "Si": 3.19}}, "run_times": ["r²SCAN+rVV10 relaxation, perturbation theory with a field and Allen–Feldman sums in our DFT code (99 atoms): 341 s on 16 vCPUs (AMD EPYC)."]}